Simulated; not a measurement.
{"defect": "interstitial B", "place": "in the electrode's outer plane at interface 1", "stack": "monoclinic HfO₂(001) between Ti₃AlC(001) electrodes", "series": ["Interstitial B, in a stack of monoclinic HfO₂(001) between Ti₃AlC(001) electrodes, by its depth", "Interstitials at interface 1, in a stack of monoclinic HfO₂(001) between Ti₃AlC(001) electrodes, by the element", "Interstitial B at the interface, for monoclinic HfO₂ between electrodes, by the electrode"], "model": "The clean cell has 276 atoms and an area of 132 Å², with sides of 11.5 and 11.6 Å. It repeats the electrode and the oxide with no vacuum, so it's a shorted capacitor with two interfaces, whose outer planes of metal are 18.8 Å apart. The electrode is 5 atomic planes of cubic antiperovskite Ti₃AlC(001), ending in its planes of Ti and Al, as a stand-in for TiAlC. It's strained by −1.7% and −3.0% in the plane, to fit the oxide, which has r²SCAN's lattice. The oxide has its exact formula, with no further oxygen for the electrode. From interface 1 to 2, its planes of 10 cations have 10, 20, 20, 20, 20, 20 and 10 O atoms before, between and after them. The learned potential PET-MAD annealed its faces from 2200 K, with springs that kept the electrode whole and the layers from mixing. r²SCAN took the lowest of 2 such stacks, tried 14 local disturbances on it (none of the last round lowered it by over 0.06 eV), and relaxed its atoms and period. It is one model, and a real interface has many structures.", "method": "Plane-wave PAW DFT, with waves that fade out about a cutoff of 510 eV and end at 561, a shifted 2×2×1 k-mesh and 0.2 eV of Gaussian smearing, extrapolated to none. The meta-GGA r²SCAN relaxed all the atoms. The screened hybrid HSE06, the meta-GGA LAK and the GGA PBEsol are single points on its structures. Each functional's last run had a search for lower electronic states, and a free spin unless a note says otherwise. A hybrid gives the oxide the widest gap of these, and is the least suited to the metal. The learned potential PET-MAD tried it in 14 voids of this region, and relaxed 26 more starts around the best. r²SCAN relaxed 5 of the resulting forms. Before r²SCAN's lowest form was chosen, another learned potential relaxed 64 distortions of the best so far, and r²SCAN relaxed 3 of the new forms that it gave. The lattice is the clean stack's. Every formation energy includes r²SCAN's step to a 4×4×1 mesh, which is +0.01 eV. The oxide's band edges are its bulk's in the same functional, lined up by the potential at its inner atoms. The cell is neutral, so any charge on the defect comes from the electrodes, whose Fermi level sets it. Every value is for this cell's 7.5 × 10¹³ defects per cm², with no correction to a lone defect. Inside the oxide that density favours smaller charges, lowers a positive defect's levels and raises a negative one's. No value has vibrations or temperature.", "known_errors": "Against 10 measured barriers for electrons, in stacks with stoichiometric interfaces, HSE06 was 1.34 eV off on average (42% of their size), mostly too low. That failed our check, as it did no better between like cases than predicting no change. Against 8 measured barriers for electrons, in stacks with oxidised interfaces, HSE06 was 0.80 eV off on average (25% of their size), mostly too low. That failed our check, as it did no better between like cases than predicting no change. A defect's shift of the barrier had the measured sign in 9 of 9 cases in HSE06, as a median over sites, though 7 of those medians were under 0.1 eV. No formation energy or size of a shift was checked. Where this model's barriers differ from a real gate's, a defect inside the oxide can take another charge there, and its energy differs by about its charge times that. In r²SCAN, doubling the cell's area (at one k-point) lowered the formation energies of charged defects inside the oxide by 0.07 to 0.21 eV in HfO₂ (four cases, averaging 3.5% of their mean size) and by 0.4 to 0.5 eV in SiO₂ (three, 23%). It moved two in amorphous Al₂O₃ by −0.1 and +0.7 eV, the second of which had rebuilt the small cell's glass, and two at an interface by up to 0.06 eV. A harder search, from other random starts, agreed within 0.02 eV in 22 of 23 sampled cases, and lowered one O vacancy in a glass by 1.4 eV (23%). Both used only PET-MAD. Further starts from another learned potential lowered 5 of 50 cases by over 0.1 eV, by a median of 0.4 eV (19%) and up to 4.8, and the method says whether this case had those. No search annealed, so a lower form can still be missed, above all in a glass.", "notes": ["In PBEsol the oxide's inner atoms hold a little charge at the Fermi level, in the tails of the electrode's states or in states of their own.", "With a free spin HSE06 makes a false magnet of this electrode (0.12 μB on its average atom), so its values here have no spin."], "conventions": "A formation energy exchanges atoms with α-rhombohedral B. A solid element has its r²SCAN structure and no spin. Edges and peaks count from the Fermi level, and the near atoms' places from the defect, with z rising through the oxide from interface 1 to 2. The barrier runs from the Fermi level to the oxide's conduction edge. The bands' shift fades towards a far electrode because the two are shorted. The barrier's shift follows that of the bands back to the nearer interface, and a positive one raises the electrode's effective work function.", "formation_energy_eV": {"HSE06": -1.13, "LAK": -0.83, "r²SCAN": -0.97, "PBEsol": -0.95}, "electron_barrier_of_the_clean_interface_eV": {"HSE06": 0.85, "LAK": 0.69, "r²SCAN": 0.57, "PBEsol": 0.41}, "shift_of_that_barrier_eV": {"HSE06": 0.08, "LAK": 0.09, "r²SCAN": 0.09, "PBEsol": 0.07}, "agreement_of_the_functionals": {"formation_energy": "the same sign in all, with a spread of 0.30 eV, or 31% of its mean size", "shift_of_the_barrier": "the same sign in all, with a spread of 0.02 eV, or 24% of its mean size"}, "relaxed_structure": {"r²SCAN": {"bonds_angstrom": {"B277": {"Al96": 2.12, "Al91": 2.12, "Ti90": 2.23, "Ti92": 2.27, "Ti74": 2.41, "Hf110": 2.58}}, "largest_move_of_a_host_atom_angstrom": {"within 5 Å": 0.26, "beyond": 0.1}, "near_atoms_angstrom": {"B277": [0.0, 0.0, 0.0], "Al96": [-1.48, 1.41, -0.53], "Al91": [1.5, -1.41, -0.5], "Ti90": [1.42, 1.66, -0.42], "Ti92": [-1.39, -1.72, -0.49], "Ti74": [0.0, -0.04, -2.41], "Hf110": [-1.55, -0.35, 2.03], "O104": [-1.1, -2.25, 1.53], "O119": [0.1, 0.13, 2.98], "O100": [-2.48, 1.34, 1.09], "Hf113": [1.99, 0.42, 2.29], "O98": [2.67, -1.29, 1.03], "O103": [1.51, 2.28, 1.64], "C73": [1.43, 1.43, -2.56], "C76": [-1.46, -1.48, -2.6], "Ti72": [2.84, -0.04, -2.61], "Ti79": [-0.02, 2.84, -2.62]}}}, "other_minima_without_the_electronic_search": {"r²SCAN": [{"eV_higher": 0.15, "bonded_to": "three Ti, two Al and two Hf", "spin_in_the_oxide_muB": 0.1}, {"eV_higher": 0.53, "bonded_to": "three Ti, two Al and two Hf"}, {"eV_higher": 0.72, "bonded_to": "two Al, two Hf and two Ti"}, {"eV_higher": 1.25, "bonded_to": "three Ti, two Al and one O", "spin_in_the_oxide_muB": 0.1}]}, "electrons": {"HSE06": {"oxide_edges_nearest_the_defect_in_the_clean_stack_eV": {"valence": -4.83, "conduction": 0.85}, "bader_charges": {"B277": -2.63, "Al96": 0.58, "Al91": 0.72, "Ti90": 1.32, "Ti92": 1.29, "Ti74": 1.31, "Hf110": 2.46}, "their_changes_from_the_clean_stack": {"Al96": 0.88, "Al91": 0.88, "Ti90": 0.18, "Ti92": 0.2, "Ti74": 0.1, "Hf110": 0.07}, "shift_of_the_oxide's_bands_eV_by_distance_from_that_interface": {"4 Å": 0.07, "7 Å": 0.06, "10 Å": 0.04, "12 Å": 0.02, "15 Å": 0.01}}, "LAK": {"oxide_edges_nearest_the_defect_in_the_clean_stack_eV": {"valence": -4.11, "conduction": 0.69}, "bader_charges": {"B277": -2.83, "Al96": 0.43, "Al91": 0.56, "Ti90": 1.43, "Ti92": 1.4, "Ti74": 1.45, "Hf110": 2.49}, "their_changes_from_the_clean_stack": {"Al96": 0.98, "Al91": 0.98, "Ti90": 0.18, "Ti92": 0.18, "Ti74": 0.09, "Hf110": 0.09}, "spin_on_the_near_atoms_muB": 0.01, "shift_of_the_oxide's_bands_eV_by_distance_from_that_interface": {"4 Å": 0.08, "7 Å": 0.07, "10 Å": 0.04, "12 Å": 0.03, "15 Å": 0.02}}, "r²SCAN": {"oxide_edges_nearest_the_defect_in_the_clean_stack_eV": {"valence": -4.02, "conduction": 0.57}, "bader_charges": {"B277": -2.64, "Al96": 0.55, "Al91": 0.68, "Ti90": 1.32, "Ti92": 1.29, "Ti74": 1.32, "Hf110": 2.41}, "their_changes_from_the_clean_stack": {"Al96": 0.89, "Al91": 0.89, "Ti90": 0.18, "Ti92": 0.18, "Ti74": 0.11, "Hf110": 0.07}, "spin_on_the_near_atoms_muB": 0.03, "shift_of_the_oxide's_bands_eV_by_distance_from_that_interface": {"4 Å": 0.08, "7 Å": 0.07, "10 Å": 0.04, "12 Å": 0.03, "15 Å": 0.01}}, "PBEsol": {"oxide_edges_nearest_the_defect_in_the_clean_stack_eV": {"valence": -3.56, "conduction": 0.41}, "bader_charges": {"B277": -2.4, "Al96": 0.64, "Al91": 0.75, "Ti90": 1.19, "Ti92": 1.16, "Ti74": 1.17, "Hf110": 2.29}, "their_changes_from_the_clean_stack": {"Al96": 0.78, "Al91": 0.78, "Ti90": 0.17, "Ti92": 0.18, "Ti74": 0.11, "Hf110": 0.06}, "spin_on_the_near_atoms_muB": 0.0, "shift_of_the_oxide's_bands_eV_by_distance_from_that_interface": {"4 Å": 0.07, "7 Å": 0.05, "10 Å": 0.03, "12 Å": 0.02, "15 Å": 0.01}}}, "run_times": ["survey of an interstitial's places with the learned potential PET-MAD (277 atoms): 178 s on 16 vCPUs (AMD EPYC).", "search of the defect's forms with the learned potential PET-MAD (277 atoms): 343 s on 16 vCPUs (Intel Xeon).", "relaxation with r²SCAN (276 atoms): 187 s on 16 vCPUs (AMD EPYC).", "single point with r²SCAN, 3 runs (276 to 277 atoms): 1,720 to 6,108 s each on 32 vCPUs (AMD EPYC, Intel Xeon).", "relaxation with r²SCAN, 9 runs (276 to 277 atoms): 1,048 to 3,122 s each on 32 vCPUs (AMD EPYC, AMD EPYC 9755, Intel Xeon).", "relaxations with a learned potential, and not DFT (277 atoms): 12 s on one shared H100.", "single point with r²SCAN (276 atoms): 109 s on one H200.", "single point with r²SCAN (277 atoms): 2,255 s on 60 vCPUs (Intel Xeon).", "single point with HSE06, 2 runs (276 atoms): 100 to 821 s each on one H200.", "run in the DFT code that needed a larger machine (277 atoms): 2,554 s on 32 vCPUs (AMD EPYC 9755).", "single point with HSE06 (277 atoms): 3,849 s on 60 vCPUs (Intel Xeon).", "single point with LAK, 2 runs (276 to 277 atoms): 1,757 to 5,591 s each on 32 vCPUs (AMD EPYC, AMD EPYC 9755).", "single point with PBEsol, 2 runs (276 to 277 atoms): 1,761 to 3,236 s each on 32 vCPUs (AMD EPYC, AMD EPYC 9755)."]}